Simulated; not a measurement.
{"formula": "Ti2C", "space_group": "R-3m", "property": "electric field gradients and quadrupole couplings", "method": {"name": "r²SCAN", "program": "dft", "known_error": "In our tests on 74 crystals, 83 quadrupole couplings of various elements lay typically 10% from the measured ones, and within 25% four times in five, though small ones can be far off."}, "notes": ["The gradients are for atoms at rest. Vzz is the tensor's principal value of largest size. A coupling is the size of eQVzz/h, for the isotope's tabulated quadrupole moment Q (Stone, IAEA, INDC(NDS)-0833, 2021)."], "caution": "Some of these results are doubtful; see the notes after them.", "values": {"sites": {"Ti": {"Vzz_1e21_V_per_m2": 0.94, "asymmetry": 0.0, "Vzz_axis": "along c", "isotope": "49Ti", "quadrupole_coupling_size_MHz": 5.59, "highest_NQR_line_MHz": 1.2}, "C": {"Vzz_1e21_V_per_m2": 0.69, "asymmetry": 0.0}}}, "structure": {"cell": {"a": 3.078, "c": 14.462}, "sites": [["Ti", "6c", 0, 0, 0.2548], ["C", "3a", 0, 0, 0]], "relaxed_in": "r²SCAN", "starting_structure": "a calculated one from the Alexandria database"}, "ground_state": {"method": "r²SCAN", "program": "dft", "energy_above_hull_meV_per_atom": 20, "magnetic_order": "none"}, "notes_on_the_results": {"notes": ["At C, a coarser mesh of k-points may change the gradient by up to a quarter, or by 0.04 × 10²¹ V/m² where it is small.", "The remaining notes are on the crystal's structure and ground state.", "Another structure of this formula, one from the Materials Project in space group Fd-3m, lies 15 meV per atom below the crystal."]}, "run_times": {"this_property": ["r²SCAN single point with electric field gradients (3 atoms, 27,436 k-points): 10 s on 16 vCPUs (AMD EPYC).", "r²SCAN single point with electric field gradients (3 atoms, 10,584 k-points): 10 s on 4 vCPUs (AMD EPYC).", "Together these used 3.3 vCPU-minutes."]}}